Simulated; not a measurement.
{"material": "Pt on BeTe(110)", "family": "semiconductors under one contact", "design": {"semiconductor": "BeTe", "face": "(110)", "contact": "Pt"}, "name": "Pt on BeTe(110)", "semiconductor": "BeTe", "semiconductor_face": "(110)", "contact": "Pt", "contact_structure": "fcc", "contact_space_group": "Fm-3m", "spin": "none, so any magnetic order is left out", "terminating_element": null, "segregated_element": null, "method": "Periodic cells of alternating semiconductor and contact, each with two interfaces and its own orientation of the contact, which takes the strain. The learned potential PET-MAD chose each cell's endings and arrangement. Our DFT code then relaxed all but the semiconductor's middle in r²SCAN (PAW, 480 eV). A barrier joins r²SCAN's Fermi level to the bulk's HSE06 band edges through the electrostatic potential in that middle, with spin–orbit coupling in the valence edge. It and the interface energy are means of the cell's two interfaces. The interface energy is against the bulk semiconductor and the strained contact, whose strain energy is the learned potential's, at the chemical potentials given, which are in the middle of any range that is left free, and against the pure element for any added atoms. That with no reservoir has each cell at the potentials that favour it least, of those that the two crystals allow. A relaxation has settled once its forces are under 0.12 eV/Å and the next step promises under 0.03 eV, or once they are under 0.35 eV/Å and two steps have gained under 0.03 eV.", "check_against_measurements": {"summary": "The calculated electron barriers were compared with 84 published values, for cleanly laid metals and a few silicides on 16 semiconductors, and their difference between two semiconductors under one contact was 0.42 eV off (root mean square), or 0.38 eV without two partly finished cases. Diamond, SiC, GaN and ZnO were then set aside, as their barriers had been 0.6 to 1.2 eV off in separate checks of changing the contact, and on the other eleven it was 0.30 eV off, against 0.58 eV for predicting none, with barriers that were 0.16 eV too low on average, and nearly 0.4 eV on ZnS, ZnTe and CdTe. The difference between two contacts on one III–V crystal was worse than predicting none, and so was that between two nitrides or other such compounds on Si or Ge. On Ge, counting a later comparison, six of the seven contacts that were calculated under 0.35 eV measure 0.49 to 0.60. The ordered alloys, InAs, GaSb, AlSb, AlP, BP, BAs, BeTe, CdSe, the polar faces of CdS, compound contacts on any of these but Si and Ge, hole barriers, interface energies and the effect of changing the face are unchecked.", "properties": {"electron barrier": {"bar": "missed, with an error in a change of 0.42 eV, against a bar of 0.40 and 1.50 for predicting no change, once two partly finished cases are counted", "least_change_taken_as_resolved": "0.45 eV"}}, "failed": {"a barrier's change between two contacts on one III–V crystal": "an error in a change of 0.22 eV, against a bar of 0.40 and 0.17 for predicting no change", "a barrier's change between two nitrides or other such compounds on Si or Ge": "an error in a change of 0.36 eV, against a bar of 0.40 and 0.26 for predicting no change"}}, "notes": ["every interface is clean and at 0 K; the search lets the outer 3 to 4 Å of each crystal mix, which for a reactive metal can take up most or all of the contact, as that may be only 11 Å thick", "the search is short and can miss the lowest arrangement, and the barriers have no image lowering or band bending", "the k-mesh is shifted to leave out the zone's centre, so states at a band's very edge aren't sampled; a negative barrier means that the Fermi level lies in the band, and its size is rough", "VASP supplied the band edges' small steps from the k-mesh to the true extrema, and the spin–orbit shift"], "caution": "Some of these results are doubtful; see the notes after them.", "electron_barrier_eV": 2.09, "hole_barrier_eV": 0.32, "hse06_band_gap_eV": 2.41, "interface_energy_J_per_m2": -0.54, "interface_energy_with_no_reservoir_J_per_m2": -0.33, "values_are": "means over the cells", "cells_without_a_result": 0, "barrier_standard_error_eV": 0.16, "barrier_standard_error_is": "from the difference between a cell's two interfaces", "chemical_potentials_against_the_elements_eV": {"Be": -0.47, "Te": -0.47, "Pt": 0.0}, "cells": [{"contact_face": "(100)", "contact_strains_percent": [1.6, -4.2], "area_angstrom2": 45.3, "formula": "Be31Pt43Te27", "electron_barrier_eV": 1.96, "hole_barrier_eV": 0.45, "interface_energy_J_per_m2": -0.73, "rough_electron_barriers_at_the_semiconductors_upper_and_lower_faces_from_the_field_in_its_middle_eV": [2.4, 1.51], "depth_of_the_deepest_atom_whose_bonding_differs_from_the_bulks_angstrom": 3.9, "k_mesh": [6, 4, 1], "largest_force_eV_per_angstrom": 0.118, "relaxation_settled": true, "thickest_mixed_layer_angstrom": 4.3, "contact_atoms": 43, "contact_atoms_over_3.6_angstrom_from_the_semiconductors": 12, "structure_from_the_learned_potential": {"lattice_angstrom": [[0.0, 5.66, 0.0], [-8.005, 0.0, 0.0], [1.041, 2.499, 42.22]], "species": ["Pt", "Pt", "Pt", "Pt", "Pt", "Pt", "Be", "Be", "Be", "Be", "Pt", "Pt", "Pt", "Pt", "Pt", "Pt", "Pt", "Te", "Te", "Te", "Te", "Be", "Be", "Be", "Be", "Te", "Te", "Te", "Te", "Be", "Be", "Te", "Te", "Be", "Be", "Te", "Te", "Be", "Be", "Te", "Te", "Be", "Be", "Te", "Te", "Be", "Be", "Te", "Te", "Be", "Be", "Te", "Te", "Be", "Be", "Te", "Te", "Be", "Be", "Be", "Te", "Te", "Pt", "Te", "Te", "Be", "Be", "Pt", "Te", "Pt", "Pt", "Pt", "Pt", "Be", "Be", "Be", "Be", "Pt", "Pt", "Pt", "Pt", "Pt", "Pt", "Pt", "Pt", "Pt", "Pt", "Pt", "Pt", "Pt", "Pt", "Pt", "Pt", "Pt", "Pt", "Pt", "Pt", "Pt", "Pt", "Pt", "Pt"], "cartesian_positions_angstrom": [[-3.361, 0.666, -16.74], [-6.078, 0.635, -16.661], [-0.698, 3.439, -16.607], [-6.038, 3.455, -16.627], [-3.334, 3.508, -16.58], [-0.732, 0.658, -16.485], [-4.779, 4.854, -15.388], [-7.357, 4.886, -15.242], [-2.184, 1.953, -15.069], [-7.134, 2.134, -15.049], [-4.658, 1.959, -14.742], [-2.913, 5.295, -14.211], [-0.792, 3.499, -13.949], [-0.354, 0.741, -13.691], [-5.759, 5.53, -13.402], [-2.833, 1.935, -12.735], [-6.038, 2.615, -12.516], [-3.898, 4.198, -12.091], [-7.737, 4.535, -11.882], [-1.995, 1.416, -10.128], [-5.97, 1.469, -10.041], [-3.965, 5.696, -9.9], [-7.975, 5.796, -9.784], [-2.017, 2.802, -8.051], [-5.993, 2.837, -8.0], [-3.996, 4.229, -7.992], [-0.006, 4.221, -7.974], [-6.004, 1.415, -6.004], [-2.001, 1.415, -6.004], [-4.002, 0.0, -6.004], [0.0, 0.0, -6.004], [-4.002, 4.245, -4.002], [0.0, 4.245, -4.002], [-2.001, 2.83, -4.002], [-6.004, 2.83, -4.002], [-2.001, 1.415, -2.001], [-6.004, 1.415, -2.001], [0.0, 0.0, -2.001], [-4.002, 0.0, -2.001], [0.0, 4.245, 0.0], [-4.002, 4.245, 0.0], [-6.004, 2.83, 0.0], [-2.001, 2.83, 0.0], [-6.004, 1.415, 2.001], [-2.001, 1.415, 2.001], [-4.002, 0.0, 2.001], [0.0, 0.0, 2.001], [-4.002, 4.245, 4.002], [0.0, 4.245, 4.002], [-2.001, 2.83, 4.002], [-6.004, 2.83, 4.002], [-2.001, 1.415, 6.004], [-6.004, 1.415, 6.004], [0.0, 0.0, 6.004], [-4.002, 0.0, 6.004], [-3.98, 4.225, 7.981], [-0.024, 4.345, 8.075], [-6.081, 2.896, 7.994], [-1.914, 2.843, 8.029], [-3.955, 0.392, 9.5], [-6.003, 1.42, 9.944], [-1.87, 1.347, 10.097], [-5.499, 3.083, 11.936], [-2.976, 3.253, 11.958], [-7.848, 4.223, 12.153], [-5.846, 4.892, 13.304], [-6.309, 1.761, 13.449], [-7.642, 0.303, 14.53], [-2.297, 0.275, 14.526], [-7.742, 3.19, 14.624], [-2.391, 3.066, 14.59], [-5.014, 3.271, 14.677], [-4.902, 0.489, 14.764], [-6.384, 1.767, 16.071], [-6.325, 4.606, 16.078], [-0.922, 1.847, 16.109], [-3.703, 4.46, 16.199], [-2.331, 0.332, 17.246], [-7.684, 0.33, 17.402], [-7.661, 3.218, 17.424], [-2.315, 3.143, 17.382], [-4.99, 3.063, 17.446], [-5.002, 0.292, 17.538], [-6.34, 1.731, 19.544], [-3.643, 1.724, 19.484], [-0.996, 1.729, 19.478], [-6.33, 4.551, 19.542], [-3.646, 4.552, 19.486], [-1.003, 4.579, 19.463], [-4.991, 0.305, 21.522], [-2.318, 0.323, 21.481], [-7.665, 0.323, 21.537], [-4.996, 3.134, 21.532], [-2.32, 3.148, 21.479], [-7.667, 3.138, 21.521], [-3.649, 4.57, 23.501], [-0.987, 4.574, 23.499], [-6.346, 4.544, 23.526], [-3.653, 1.717, 23.48], [-0.988, 1.737, 23.575], [-6.326, 1.721, 23.581]]}, "structure_relaxed_in_r2scan": {"lattice_angstrom": [[0.0, 5.66, 0.0], [-8.005, 0.0, 0.0], [1.048, 2.475, 42.099]], "species": ["Pt", "Pt", "Pt", "Pt", "Pt", "Pt", "Be", "Be", "Be", "Be", "Pt", "Pt", "Pt", "Pt", "Pt", "Pt", "Pt", "Te", "Te", "Te", "Te", "Be", "Be", "Be", "Be", "Te", "Te", "Te", "Te", "Be", "Be", "Te", "Te", "Be", "Be", "Te", "Te", "Be", "Be", "Te", "Te", "Be", "Be", "Te", "Te", "Be", "Be", "Te", "Te", "Be", "Be", "Te", "Te", "Be", "Be", "Te", "Te", "Be", "Be", "Be", "Te", "Te", "Pt", "Te", "Te", "Be", "Be", "Pt", "Te", "Pt", "Pt", "Pt", "Pt", "Be", "Be", "Be", "Be", "Pt", "Pt", "Pt", "Pt", "Pt", "Pt", "Pt", "Pt", "Pt", "Pt", "Pt", "Pt", "Pt", "Pt", "Pt", "Pt", "Pt", "Pt", "Pt", "Pt", "Pt", "Pt", "Pt", "Pt"], "cartesian_positions_angstrom": [[-3.372, 0.682, -16.76], [-6.111, 0.655, -16.688], [-0.706, 3.474, -16.667], [-6.038, 3.477, -16.619], [-3.342, 3.54, -16.524], [-0.748, 0.681, -16.452], [-4.809, 4.924, -15.369], [-7.365, 4.892, -15.227], [-2.215, 1.956, -15.07], [-7.158, 2.167, -15.064], [-4.674, 1.944, -14.755], [-2.899, 5.346, -14.213], [-0.868, 3.525, -13.986], [-0.352, 0.775, -13.683], [-5.768, 5.578, -13.352], [-2.889, 1.947, -12.713], [-5.944, 2.559, -12.435], [-3.885, 4.24, -12.08], [-7.686, 4.476, -11.934], [-1.992, 1.41, -10.134], [-5.966, 1.43, -9.982], [-3.954, 5.67, -9.929], [-7.982, 5.751, -9.837], [-2.009, 2.794, -8.05], [-5.988, 2.841, -7.99], [-3.989, 4.229, -7.994], [-0.007, 4.223, -7.981], [-6.004, 1.415, -6.004], [-2.001, 1.415, -6.004], [-4.002, 0.0, -6.004], [0.0, 0.0, -6.004], [-4.002, 4.245, -4.002], [0.0, 4.245, -4.002], [-2.001, 2.83, -4.002], [-6.004, 2.83, -4.002], [-2.001, 1.415, -2.001], [-6.004, 1.415, -2.001], [0.0, 0.0, -2.001], [-4.002, 0.0, -2.001], [0.0, 4.245, 0.0], [-4.002, 4.245, 0.0], [-6.004, 2.83, 0.0], [-2.001, 2.83, 0.0], [-6.004, 1.415, 2.001], [-2.001, 1.415, 2.001], [-4.002, 0.0, 2.001], [0.0, 0.0, 2.001], [-4.002, 4.245, 4.002], [0.0, 4.245, 4.002], [-2.001, 2.83, 4.002], [-6.004, 2.83, 4.002], [-2.001, 1.415, 6.004], [-6.004, 1.415, 6.004], [0.0, 0.0, 6.004], [-4.002, 0.0, 6.004], [-3.979, 4.222, 7.981], [-0.014, 4.331, 8.065], [-6.069, 2.878, 7.997], [-1.919, 2.85, 8.017], [-3.928, 0.366, 9.521], [-5.981, 1.405, 9.972], [-1.868, 1.345, 10.078], [-5.51, 3.079, 11.949], [-2.99, 3.226, 12.003], [-7.862, 4.242, 12.12], [-5.897, 4.83, 13.403], [-6.328, 1.756, 13.47], [-7.67, 0.296, 14.532], [-2.325, 0.307, 14.464], [-7.734, 3.204, 14.62], [-2.39, 3.002, 14.637], [-5.015, 3.249, 14.721], [-4.921, 0.493, 14.796], [-6.419, 1.77, 16.092], [-6.313, 4.608, 16.096], [-0.85, 1.853, 16.139], [-3.783, 4.47, 16.242], [-2.342, 0.351, 17.11], [-7.698, 0.31, 17.407], [-7.666, 3.253, 17.445], [-2.319, 3.162, 17.382], [-5.001, 3.023, 17.478], [-5.007, 0.302, 17.592], [-6.356, 1.734, 19.527], [-3.643, 1.719, 19.505], [-1.012, 1.724, 19.451], [-6.34, 4.545, 19.547], [-3.635, 4.54, 19.46], [-1.011, 4.589, 19.462], [-4.989, 0.296, 21.452], [-2.313, 0.321, 21.429], [-7.668, 0.329, 21.488], [-5.006, 3.137, 21.483], [-2.326, 3.158, 21.437], [-7.681, 3.132, 21.461], [-3.655, 4.585, 23.428], [-1.002, 4.578, 23.409], [-6.341, 4.548, 23.414], [-3.656, 1.717, 23.359], [-0.992, 1.742, 23.482], [-6.336, 1.72, 23.466]]}}, {"contact_face": "(110)", "contact_strains_percent": [1.6, 1.6], "area_angstrom2": 45.3, "formula": "Be30Pt38Te28", "electron_barrier_eV": 2.22, "hole_barrier_eV": 0.18, "interface_energy_J_per_m2": -0.53, "rough_electron_barriers_at_the_semiconductors_upper_and_lower_faces_from_the_field_in_its_middle_eV": [2.07, 2.38], "depth_of_the_deepest_atom_whose_bonding_differs_from_the_bulks_angstrom": 4.0, "k_mesh": [4, 4, 1], "largest_force_eV_per_angstrom": 0.113, "relaxation_settled": true, "thickest_mixed_layer_angstrom": 4.7, "contact_atoms": 38, "contact_atoms_over_3.6_angstrom_from_the_semiconductors": 8, "structure_from_the_learned_potential": {"lattice_angstrom": [[4.002, 5.66, 0.0], [-4.002, 5.66, 0.0], [-1.529, -2.551, 41.096]], "species": ["Pt", "Pt", "Pt", "Pt", "Be", "Pt", "Pt", "Be", "Be", "Pt", "Pt", "Be", "Pt", "Be", "Pt", "Pt", "Te", "Te", "Pt", "Pt", "Te", "Te", "Te", "Te", "Be", "Be", "Be", "Be", "Te", "Te", "Te", "Te", "Be", "Be", "Te", "Te", "Be", "Be", "Te", "Te", "Be", "Be", "Te", "Te", "Be", "Be", "Te", "Te", "Be", "Be", "Te", "Te", "Be", "Be", "Te", "Te", "Be", "Be", "Te", "Te", "Be", "Be", "Be", "Te", "Te", "Pt", "Te", "Te", "Pt", "Pt", "Pt", "Be", "Pt", "Pt", "Pt", "Pt", "Be", "Be", "Pt", "Be", "Pt", "Pt", "Pt", "Pt", "Pt", "Pt", "Pt", "Pt", "Pt", "Pt", "Pt", "Pt", "Pt", "Pt", "Pt", "Pt"], "cartesian_positions_angstrom": [[3.274, 6.907, -19.041], [-0.592, 6.943, -18.887], [-0.733, 9.681, -18.782], [-0.379, 3.994, -18.732], [1.39, 9.188, -18.264], [1.364, 5.791, -17.422], [1.195, 2.145, -17.402], [3.842, 5.678, -17.274], [-0.072, 7.594, -16.757], [-1.855, 5.32, -16.919], [2.435, 8.158, -16.438], [0.245, 4.025, -16.42], [2.846, 3.85, -16.056], [1.085, 9.691, -15.388], [0.148, 0.486, -15.084], [0.019, 5.909, -15.036], [-1.863, 7.646, -14.259], [2.026, 7.257, -13.953], [-2.026, 4.984, -13.409], [2.045, 4.652, -13.545], [0.004, 4.193, -11.975], [0.036, 9.845, -11.89], [-1.995, 7.17, -10.09], [1.997, 7.169, -10.076], [0.003, 5.78, -9.971], [0.001, 11.461, -9.95], [-2.0, 8.477, -8.048], [1.999, 8.486, -8.04], [0.002, 4.256, -8.003], [-0.001, 9.922, -7.998], [-2.001, 7.075, -6.004], [2.001, 7.075, -6.004], [-4.002, 5.66, -6.004], [0.0, 5.66, -6.004], [0.0, 9.905, -4.002], [0.0, 4.245, -4.002], [-2.001, 8.49, -4.002], [-2.001, 2.83, -4.002], [-2.001, 7.075, -2.001], [2.001, 7.075, -2.001], [0.0, 0.0, -2.001], [0.0, 5.66, -2.001], [0.0, 9.905, 0.0], [0.0, 4.245, 0.0], [2.001, 2.83, 0.0], [-2.001, 2.83, 0.0], [-2.001, 7.075, 2.001], [2.001, 7.075, 2.001], [-4.002, 5.66, 2.001], [0.0, 5.66, 2.001], [0.0, 9.905, 4.002], [0.0, 4.245, 4.002], [2.001, 2.83, 4.002], [-2.001, 2.83, 4.002], [-2.001, 7.075, 6.004], [2.001, 7.075, 6.004], [-4.002, 5.66, 6.004], [0.0, 5.66, 6.004], [-0.013, 4.3, 8.025], [0.005, 9.908, 8.001], [-1.94, 2.89, 7.976], [-2.07, 8.537, 8.025], [-3.95, 5.841, 9.819], [1.88, 6.97, 9.901], [-1.848, 7.075, 10.061], [-0.185, 1.593, 11.674], [0.214, 4.251, 11.73], [0.387, 9.936, 11.903], [-1.667, 8.454, 12.396], [1.167, 7.364, 12.56], [-1.616, 4.417, 13.568], [2.776, 6.634, 13.915], [-2.951, 6.658, 13.998], [1.079, 4.956, 14.034], [-0.309, 10.002, 14.54], [-0.32, 7.065, 14.798], [1.42, 8.426, 14.802], [-2.077, 8.569, 14.83], [-0.336, 2.888, 15.391], [3.829, 6.122, 15.96], [-2.352, 4.363, 16.541], [1.726, 7.067, 16.617], [1.892, 4.34, 16.643], [-2.214, 7.164, 16.724], [-0.25, 5.711, 17.863], [-0.207, 8.523, 18.103], [3.774, 5.727, 18.137], [-0.27, 2.917, 18.084], [-2.216, 7.162, 19.496], [1.767, 4.306, 19.366], [1.758, 7.138, 19.477], [-2.251, 4.304, 19.381], [-0.231, 2.94, 20.79], [-0.228, 5.736, 20.739], [-0.148, 8.466, 21.042], [3.826, 5.656, 20.871]]}, "structure_relaxed_in_r2scan": {"lattice_angstrom": [[4.002, 5.66, 0.0], [-4.002, 5.66, 0.0], [-1.391, -2.354, 41.003]], "species": ["Pt", "Pt", "Pt", "Pt", "Be", "Pt", "Pt", "Be", "Be", "Pt", "Pt", "Be", "Pt", "Be", "Pt", "Pt", "Te", "Te", "Pt", "Pt", "Te", "Te", "Te", "Te", "Be", "Be", "Be", "Be", "Te", "Te", "Te", "Te", "Be", "Be", "Te", "Te", "Be", "Be", "Te", "Te", "Be", "Be", "Te", "Te", "Be", "Be", "Te", "Te", "Be", "Be", "Te", "Te", "Be", "Be", "Te", "Te", "Be", "Be", "Te", "Te", "Be", "Be", "Be", "Te", "Te", "Pt", "Te", "Te", "Pt", "Pt", "Pt", "Be", "Pt", "Pt", "Pt", "Pt", "Be", "Be", "Pt", "Be", "Pt", "Pt", "Pt", "Pt", "Pt", "Pt", "Pt", "Pt", "Pt", "Pt", "Pt", "Pt", "Pt", "Pt", "Pt", "Pt"], "cartesian_positions_angstrom": [[3.166, 6.663, -18.936], [-0.807, 6.68, -18.902], [-0.904, 9.457, -18.652], [-0.616, 3.776, -18.732], [1.222, 9.305, -18.166], [1.142, 5.553, -17.457], [1.053, 2.005, -17.332], [3.72, 5.515, -17.12], [-0.2, 7.624, -16.913], [-1.738, 5.218, -16.674], [2.249, 7.94, -16.472], [0.102, 3.85, -16.365], [2.609, 3.728, -15.942], [0.857, 9.561, -15.521], [0.244, 0.486, -14.999], [0.167, 6.173, -14.96], [-1.779, 7.607, -13.95], [2.22, 7.404, -13.853], [-1.853, 4.79, -13.593], [2.198, 4.824, -13.454], [0.151, 4.225, -11.942], [0.214, 9.854, -11.915], [-1.928, 7.163, -10.034], [2.067, 7.148, -10.028], [0.062, 5.784, -9.968], [0.089, 11.46, -9.964], [-1.97, 8.506, -8.012], [2.034, 8.503, -8.014], [0.03, 4.263, -8.004], [0.033, 9.925, -8.006], [-2.001, 7.075, -6.004], [2.001, 7.075, -6.004], [-4.002, 5.66, -6.004], [0.0, 5.66, -6.004], [0.0, 9.905, -4.002], [0.0, 4.245, -4.002], [-2.001, 8.49, -4.002], [-2.001, 2.83, -4.002], [-2.001, 7.075, -2.001], [2.001, 7.075, -2.001], [0.0, 0.0, -2.001], [0.0, 5.66, -2.001], [0.0, 9.905, 0.0], [0.0, 4.245, 0.0], [2.001, 2.83, 0.0], [-2.001, 2.83, 0.0], [-2.001, 7.075, 2.001], [2.001, 7.075, 2.001], [-4.002, 5.66, 2.001], [0.0, 5.66, 2.001], [0.0, 9.905, 4.002], [0.0, 4.245, 4.002], [2.001, 2.83, 4.002], [-2.001, 2.83, 4.002], [-2.001, 7.075, 6.004], [2.001, 7.075, 6.004], [-4.002, 5.66, 6.004], [0.0, 5.66, 6.004], [-0.008, 4.285, 8.004], [0.014, 9.886, 7.987], [-1.942, 2.884, 7.956], [-2.071, 8.536, 7.999], [-3.932, 5.765, 9.836], [1.899, 6.927, 9.857], [-1.886, 7.079, 10.031], [-0.195, 1.646, 11.631], [0.232, 4.305, 11.727], [0.431, 9.882, 11.932], [-1.688, 8.459, 12.373], [1.146, 7.32, 12.487], [-1.559, 4.54, 13.627], [2.735, 6.706, 13.959], [-3.011, 6.684, 13.972], [1.091, 4.991, 14.073], [-0.328, 10.018, 14.538], [-0.326, 7.161, 14.724], [1.442, 8.475, 14.743], [-2.103, 8.578, 14.794], [-0.354, 2.893, 15.425], [3.807, 6.155, 15.936], [-2.379, 4.345, 16.54], [1.675, 7.004, 16.546], [1.863, 4.283, 16.637], [-2.196, 7.114, 16.672], [-0.256, 5.664, 17.905], [-0.221, 8.478, 18.059], [3.737, 5.675, 18.082], [-0.279, 2.845, 18.077], [-2.222, 7.103, 19.471], [1.742, 4.254, 19.368], [1.73, 7.08, 19.424], [-2.246, 4.269, 19.347], [-0.227, 2.888, 20.776], [-0.237, 5.717, 20.808], [-0.2, 8.476, 20.931], [3.805, 5.65, 20.828]]}}, {"contact_face": "(100)", "contact_strains_percent": [1.6, -4.2], "area_angstrom2": 90.6, "formula": "Be59Pt83Te56", "electron_barrier_eV": 2.2, "hole_barrier_eV": 0.21, "interface_energy_J_per_m2": -0.32, "rough_electron_barriers_at_the_semiconductors_upper_and_lower_faces_from_the_field_in_its_middle_eV": [2.35, 2.05], "depth_of_the_deepest_atom_whose_bonding_differs_from_the_bulks_angstrom": 4.0, "k_mesh": [4, 2, 1], "largest_force_eV_per_angstrom": 0.088, "relaxation_settled": true, "thickest_mixed_layer_angstrom": 2.4, "contact_atoms": 83, "contact_atoms_over_3.6_angstrom_from_the_semiconductors": 30, "structure_from_the_learned_potential": {"lattice_angstrom": [[8.005, 0.0, 0.0], [0.0, 11.32, 0.0], [-2.885, -2.044, 42.101]], "species": ["Pt", "Pt", "Pt", "Pt", "Pt", "Pt", "Pt", "Pt", "Pt", "Pt", "Pt", "Pt", "Be", "Be", "Be", "Be", "Be", "Be", "Pt", "Pt", "Pt", "Pt", "Pt", "Pt", "Pt", "Pt", "Pt", "Be", "Pt", "Pt", "Te", "Te", "Te", "Te", "Te", "Te", "Te", "Te", "Be", "Be", "Be", "Be", "Be", "Be", "Be", "Te", "Te", "Te", "Te", "Te", "Te", "Te", "Te", "Be", "Be", "Be", "Be", "Te", "Te", "Te", "Te", "Be", "Be", "Be", "Be", "Te", "Te", "Te", "Te", "Be", "Be", "Be", "Be", "Te", "Te", "Te", "Te", "Be", "Be", "Be", "Be", "Te", "Te", "Te", "Te", "Be", "Be", "Be", "Be", "Te", "Te", "Te", "Te", "Be", "Be", "Be", "Be", "Te", "Te", "Te", "Te", "Be", "Be", "Be", "Be", "Te", "Te", "Te", "Te", "Be", "Be", "Be", "Be", "Be", "Be", "Be", "Te", "Te", "Be", "Te", "Te", "Be", "Be", "Te", "Te", "Te", "Te", "Be", "Be", "Te", "Te", "Te", "Te", "Pt", "Pt", "Pt", "Pt", "Pt", "Pt", "Pt", "Pt", "Pt", "Pt", "Pt", "Pt", "Be", "Be", "Be", "Be", "Be", "Pt", "Pt", "Pt", "Pt", "Pt", "Pt", "Pt", "Pt", "Pt", "Pt", "Pt", "Pt", "Pt", "Pt", "Pt", "Pt", "Pt", "Pt", "Pt", "Pt", "Pt", "Pt", "Pt", "Pt", "Pt", "Pt", "Pt", "Pt", "Pt", "Pt", "Pt", "Pt", "Pt", "Pt", "Pt", "Pt", "Pt", "Pt", "Pt", "Pt", "Pt", "Pt", "Pt", "Pt", "Pt", "Pt", "Pt", "Pt"], "cartesian_positions_angstrom": [[4.934, 0.56, -16.052], [7.003, 9.913, -15.949], [0.95, 0.502, -16.027], [2.917, 9.914, -15.944], [4.951, 8.033, -15.895], [2.891, 2.426, -15.913], [2.942, 6.188, -15.674], [6.948, 2.372, -15.834], [4.909, 4.281, -15.773], [0.846, 4.318, -15.756], [6.963, 6.239, -15.621], [0.965, 8.1, -15.376], [0.962, 2.32, -14.545], [5.015, 6.172, -14.371], [3.163, 8.175, -14.38], [6.696, 8.246, -14.348], [1.216, 6.094, -14.202], [1.026, 10.148, -14.388], [5.022, 10.084, -14.128], [2.747, 0.542, -13.942], [4.902, 2.157, -13.831], [7.23, 0.41, -13.867], [2.612, 4.127, -13.73], [6.689, 4.184, -13.678], [7.54, 6.63, -12.814], [3.554, 6.611, -12.701], [1.534, 8.452, -12.56], [6.682, 2.066, -12.42], [0.968, 1.858, -12.354], [5.573, 8.397, -12.166], [4.624, 4.231, -12.076], [3.484, 10.21, -12.054], [0.687, 4.377, -11.969], [7.569, 10.076, -11.902], [2.113, 7.188, -10.173], [5.974, 1.469, -10.015], [5.949, 6.943, -9.989], [1.956, 1.426, -9.869], [0.107, 5.948, -9.891], [3.956, 11.429, -9.859], [7.947, 11.396, -9.764], [6.036, 8.431, -8.049], [2.047, 8.49, -8.057], [5.919, 2.928, -7.983], [2.028, 2.938, -7.926], [7.997, 4.293, -8.027], [4.047, 9.885, -8.004], [3.968, 4.336, -8.039], [8.016, 9.844, -7.952], [6.004, 7.075, -6.004], [6.004, 1.415, -6.004], [2.001, 7.075, -6.004], [2.001, 1.415, -6.004], [0.0, 0.0, -6.004], [0.0, 5.66, -6.004], [4.002, 0.0, -6.004], [4.002, 5.66, -6.004], [0.0, 9.905, -4.002], [0.0, 4.245, -4.002], [4.002, 9.905, -4.002], [4.002, 4.245, -4.002], [2.001, 2.83, -4.002], [2.001, 8.49, -4.002], [6.004, 2.83, -4.002], [6.004, 8.49, -4.002], [2.001, 1.415, -2.001], [2.001, 7.075, -2.001], [6.004, 1.415, -2.001], [6.004, 7.075, -2.001], [4.002, 5.66, -2.001], [4.002, 0.0, -2.001], [0.0, 5.66, -2.001], [0.0, 0.0, -2.001], [4.002, 4.245, 0.0], [4.002, 9.905, 0.0], [0.0, 4.245, 0.0], [0.0, 9.905, 0.0], [6.004, 8.49, 0.0], [6.004, 2.83, 0.0], [2.001, 8.49, 0.0], [2.001, 2.83, 0.0], [6.004, 7.075, 2.001], [6.004, 1.415, 2.001], [2.001, 7.075, 2.001], [2.001, 1.415, 2.001], [0.0, 0.0, 2.001], [0.0, 5.66, 2.001], [4.002, 0.0, 2.001], [4.002, 5.66, 2.001], [0.0, 9.905, 4.002], [0.0, 4.245, 4.002], [4.002, 9.905, 4.002], [4.002, 4.245, 4.002], [2.001, 2.83, 4.002], [2.001, 8.49, 4.002], [6.004, 2.83, 4.002], [6.004, 8.49, 4.002], [2.001, 1.415, 6.004], [2.001, 7.075, 6.004], [6.004, 1.415, 6.004], [6.004, 7.075, 6.004], [4.002, 5.66, 6.004], [4.002, 0.0, 6.004], [0.0, 5.66, 6.004], [0.0, 0.0, 6.004], [8.0, 4.255, 7.976], [4.002, 4.244, 7.981], [4.0, 9.918, 8.002], [0.004, 9.92, 8.052], [6.008, 2.855, 7.987], [1.988, 2.855, 7.992], [6.006, 8.468, 8.06], [1.997, 8.459, 8.068], [0.001, 5.805, 9.898], [3.999, 5.802, 9.904], [3.992, 11.384, 9.972], [6.021, 1.411, 10.008], [1.977, 1.421, 10.021], [8.007, 11.302, 10.119], [6.004, 7.163, 10.068], [2.0, 7.156, 10.08], [6.017, 3.077, 11.729], [2.004, 3.074, 11.768], [4.02, 4.356, 11.935], [0.002, 4.38, 11.936], [4.008, 9.991, 11.994], [7.894, 10.001, 12.336], [2.087, 9.866, 13.398], [5.344, 10.317, 13.92], [2.005, 2.176, 14.244], [2.096, 6.125, 14.263], [6.046, 6.294, 14.315], [6.028, 2.26, 14.368], [3.358, 11.27, 14.718], [0.57, 11.128, 14.8], [3.803, 8.618, 14.825], [1.123, 8.453, 14.859], [6.534, 8.793, 14.95], [5.972, 11.415, 15.821], [4.063, 6.185, 16.055], [2.029, 4.203, 16.021], [0.025, 6.17, 16.068], [0.052, 2.266, 16.012], [4.025, 2.31, 16.051], [6.061, 4.241, 16.068], [4.108, 9.846, 16.652], [0.039, 9.735, 16.637], [2.294, 7.921, 16.665], [2.083, 0.326, 16.66], [5.952, 7.847, 16.83], [2.069, 9.788, 18.055], [6.067, 9.817, 18.05], [0.074, 0.314, 17.953], [2.053, 6.083, 18.063], [2.047, 2.249, 18.0], [0.073, 7.968, 18.121], [6.064, 2.232, 18.021], [4.046, 0.347, 18.059], [6.062, 6.042, 18.131], [4.064, 7.978, 18.185], [4.041, 4.176, 18.109], [0.065, 4.164, 18.104], [0.067, 6.002, 20.153], [4.069, 5.998, 20.158], [2.058, 7.901, 20.196], [0.071, 9.838, 20.125], [6.083, 7.928, 20.183], [4.069, 9.843, 20.166], [2.067, 0.416, 20.112], [0.073, 2.271, 20.07], [6.08, 0.424, 20.106], [4.062, 2.287, 20.104], [2.062, 4.136, 20.143], [6.076, 4.108, 20.155], [0.061, 7.89, 22.16], [4.089, 7.893, 22.158], [2.064, 9.833, 22.134], [0.07, 0.441, 22.104], [6.074, 9.842, 22.138], [4.069, 0.442, 22.134], [2.073, 2.298, 22.188], [0.076, 4.124, 22.208], [6.075, 2.296, 22.189], [4.08, 4.122, 22.211], [2.077, 5.984, 22.191], [6.079, 5.97, 22.185], [0.044, 9.84, 24.099], [4.079, 9.834, 24.123], [2.062, 0.425, 24.132], [0.047, 2.297, 24.258], [6.046, 0.438, 24.136], [4.069, 2.298, 24.3], [2.08, 4.119, 24.262], [0.056, 5.971, 24.23], [6.073, 4.169, 24.312], [4.098, 5.968, 24.225], [2.075, 7.901, 24.111], [6.076, 7.824, 24.156]]}, "structure_relaxed_in_r2scan": {"lattice_angstrom": [[8.005, 0.0, 0.0], [0.0, 11.32, 0.0], [-2.903, -2.048, 42.073]], "species": ["Pt", "Pt", "Pt", "Pt", "Pt", "Pt", "Pt", "Pt", "Pt", "Pt", "Pt", "Pt", "Be", "Be", "Be", "Be", "Be", "Be", "Pt", "Pt", "Pt", "Pt", "Pt", "Pt", "Pt", "Pt", "Pt", "Be", "Pt", "Pt", "Te", "Te", "Te", "Te", "Te", "Te", "Te", "Te", "Be", "Be", "Be", "Be", "Be", "Be", "Be", "Te", "Te", "Te", "Te", "Te", "Te", "Te", "Te", "Be", "Be", "Be", "Be", "Te", "Te", "Te", "Te", "Be", "Be", "Be", "Be", "Te", "Te", "Te", "Te", "Be", "Be", "Be", "Be", "Te", "Te", "Te", "Te", "Be", "Be", "Be", "Be", "Te", "Te", "Te", "Te", "Be", "Be", "Be", "Be", "Te", "Te", "Te", "Te", "Be", "Be", "Be", "Be", "Te", "Te", "Te", "Te", "Be", "Be", "Be", "Be", "Te", "Te", "Te", "Te", "Be", "Be", "Be", "Be", "Be", "Be", "Be", "Te", "Te", "Be", "Te", "Te", "Be", "Be", "Te", "Te", "Te", "Te", "Be", "Be", "Te", "Te", "Te", "Te", "Pt", "Pt", "Pt", "Pt", "Pt", "Pt", "Pt", "Pt", "Pt", "Pt", "Pt", "Pt", "Be", "Be", "Be", "Be", "Be", "Pt", "Pt", "Pt", "Pt", "Pt", "Pt", "Pt", "Pt", "Pt", "Pt", "Pt", "Pt", "Pt", "Pt", "Pt", "Pt", "Pt", "Pt", "Pt", "Pt", "Pt", "Pt", "Pt", "Pt", "Pt", "Pt", "Pt", "Pt", "Pt", "Pt", "Pt", "Pt", "Pt", "Pt", "Pt", "Pt", "Pt", "Pt", "Pt", "Pt", "Pt", "Pt", "Pt", "Pt", "Pt", "Pt", "Pt", "Pt"], "cartesian_positions_angstrom": [[4.929, 0.57, -16.048], [7.021, 9.926, -15.951], [0.955, 0.507, -16.01], [2.902, 9.914, -15.952], [4.936, 8.047, -15.928], [2.9, 2.437, -15.91], [2.959, 6.181, -15.702], [6.954, 2.374, -15.828], [4.918, 4.293, -15.807], [0.845, 4.335, -15.739], [6.949, 6.242, -15.677], [0.956, 8.074, -15.422], [0.958, 2.313, -14.539], [5.033, 6.187, -14.371], [3.158, 8.162, -14.399], [6.651, 8.251, -14.373], [1.336, 6.113, -14.15], [1.03, 10.133, -14.395], [5.043, 10.08, -14.126], [2.766, 0.554, -13.942], [4.912, 2.173, -13.83], [7.222, 0.42, -13.837], [2.582, 4.094, -13.707], [6.661, 4.22, -13.701], [7.568, 6.678, -12.924], [3.542, 6.593, -12.708], [1.563, 8.477, -12.574], [6.682, 2.062, -12.383], [0.996, 1.84, -12.324], [5.58, 8.396, -12.124], [4.613, 4.224, -12.061], [3.492, 10.213, -12.054], [0.618, 4.371, -11.962], [7.576, 10.07, -11.873], [2.068, 7.155, -10.17], [5.971, 1.457, -9.99], [5.955, 6.934, -9.974], [1.956, 1.409, -9.845], [0.094, 5.866, -9.867], [3.962, 11.413, -9.859], [7.945, 11.395, -9.767], [6.031, 8.44, -8.028], [2.041, 8.487, -8.043], [5.918, 2.915, -7.964], [2.024, 2.933, -7.916], [7.988, 4.271, -8.005], [4.039, 9.882, -8.005], [3.965, 4.33, -8.043], [8.011, 9.844, -7.958], [6.004, 7.075, -6.004], [6.004, 1.415, -6.004], [2.001, 7.075, -6.004], [2.001, 1.415, -6.004], [0.0, 0.0, -6.004], [0.0, 5.66, -6.004], [4.002, 0.0, -6.004], [4.002, 5.66, -6.004], [0.0, 9.905, -4.002], [0.0, 4.245, -4.002], [4.002, 9.905, -4.002], [4.002, 4.245, -4.002], [2.001, 2.83, -4.002], [2.001, 8.49, -4.002], [6.004, 2.83, -4.002], [6.004, 8.49, -4.002], [2.001, 1.415, -2.001], [2.001, 7.075, -2.001], [6.004, 1.415, -2.001], [6.004, 7.075, -2.001], [4.002, 5.66, -2.001], [4.002, 0.0, -2.001], [0.0, 5.66, -2.001], [0.0, 0.0, -2.001], [4.002, 4.245, 0.0], [4.002, 9.905, 0.0], [0.0, 4.245, 0.0], [0.0, 9.905, 0.0], [6.004, 8.49, 0.0], [6.004, 2.83, 0.0], [2.001, 8.49, 0.0], [2.001, 2.83, 0.0], [6.004, 7.075, 2.001], [6.004, 1.415, 2.001], [2.001, 7.075, 2.001], [2.001, 1.415, 2.001], [0.0, 0.0, 2.001], [0.0, 5.66, 2.001], [4.002, 0.0, 2.001], [4.002, 5.66, 2.001], [0.0, 9.905, 4.002], [0.0, 4.245, 4.002], [4.002, 9.905, 4.002], [4.002, 4.245, 4.002], [2.001, 2.83, 4.002], [2.001, 8.49, 4.002], [6.004, 2.83, 4.002], [6.004, 8.49, 4.002], [2.001, 1.415, 6.004], [2.001, 7.075, 6.004], [6.004, 1.415, 6.004], [6.004, 7.075, 6.004], [4.002, 5.66, 6.004], [4.002, 0.0, 6.004], [0.0, 5.66, 6.004], [0.0, 0.0, 6.004], [7.997, 4.258, 7.99], [3.999, 4.251, 7.995], [3.997, 9.914, 8.012], [-0.001, 9.915, 8.06], [6.004, 2.855, 7.978], [1.988, 2.854, 7.986], [6.004, 8.477, 8.044], [1.997, 8.466, 8.05], [-0.002, 5.794, 9.915], [3.998, 5.798, 9.915], [3.984, 11.37, 9.982], [6.001, 1.409, 10.007], [1.978, 1.416, 10.027], [7.993, 11.333, 10.087], [6.003, 7.161, 10.053], [1.995, 7.141, 10.053], [6.023, 3.082, 11.702], [1.998, 3.08, 11.752], [4.024, 4.353, 11.932], [-0.002, 4.385, 11.948], [3.967, 9.907, 11.976], [7.847, 9.947, 12.314], [2.037, 9.868, 13.375], [5.372, 10.344, 13.849], [1.989, 2.162, 14.218], [2.165, 6.106, 14.246], [6.068, 6.37, 14.329], [6.02, 2.245, 14.362], [3.339, 11.249, 14.691], [0.533, 11.073, 14.854], [3.843, 8.602, 14.784], [1.156, 8.383, 14.843], [6.576, 8.858, 14.952], [5.938, 11.416, 15.836], [4.101, 6.181, 16.066], [2.035, 4.197, 16.027], [0.022, 6.125, 16.099], [0.052, 2.266, 15.998], [4.005, 2.295, 16.046], [6.057, 4.212, 16.086], [4.089, 9.84, 16.638], [0.078, 9.708, 16.656], [2.306, 7.949, 16.688], [2.111, 0.308, 16.655], [5.939, 7.866, 16.821], [2.079, 9.791, 18.075], [6.076, 9.821, 18.052], [0.084, 0.308, 17.962], [2.062, 6.079, 18.054], [2.051, 2.236, 18.008], [0.076, 7.969, 18.137], [6.076, 2.217, 18.016], [4.054, 0.337, 18.074], [6.069, 6.036, 18.126], [4.074, 7.977, 18.207], [4.045, 4.161, 18.112], [0.08, 4.156, 18.108], [0.073, 5.999, 20.144], [4.076, 5.998, 20.15], [2.063, 7.897, 20.202], [0.073, 9.841, 20.145], [6.095, 7.924, 20.185], [4.087, 9.839, 20.179], [2.077, 0.409, 20.125], [0.076, 2.258, 20.063], [6.09, 0.413, 20.119], [4.081, 2.275, 20.092], [2.074, 4.135, 20.136], [6.082, 4.109, 20.144], [0.06, 7.891, 22.147], [4.088, 7.893, 22.15], [2.068, 9.828, 22.14], [0.072, 0.438, 22.11], [6.077, 9.838, 22.152], [4.076, 0.443, 22.127], [2.076, 2.294, 22.157], [0.074, 4.115, 22.164], [6.075, 2.291, 22.174], [4.085, 4.115, 22.176], [2.082, 5.982, 22.176], [6.076, 5.968, 22.157], [0.041, 9.841, 24.09], [4.065, 9.836, 24.104], [2.057, 0.427, 24.105], [0.047, 2.291, 24.218], [6.042, 0.437, 24.135], [4.062, 2.286, 24.267], [2.071, 4.126, 24.2], [0.032, 5.969, 24.186], [6.064, 4.154, 24.272], [4.099, 5.974, 24.2], [2.061, 7.899, 24.084], [6.063, 7.843, 24.119]]}}, {"contact_face": "(111)", "contact_strains_percent": [6.7, -5.2], "area_angstrom2": 68.0, "formula": "Be46Pt59Te42", "electron_barrier_eV": 1.97, "hole_barrier_eV": 0.44, "interface_energy_J_per_m2": -0.57, "rough_electron_barriers_at_the_semiconductors_upper_and_lower_faces_from_the_field_in_its_middle_eV": [1.59, 2.36], "k_mesh": [6, 2, 1], "largest_force_eV_per_angstrom": 0.099, "relaxation_settled": true, "thickest_mixed_layer_angstrom": 5.6, "contact_atoms": 59, "contact_atoms_over_3.6_angstrom_from_the_semiconductors": 5, "structure_from_the_learned_potential": {"lattice_angstrom": [[0.0, 5.66, 0.0], [-12.007, 0.0, 0.0], [-4.45, -2.574, 41.769]], "species": ["Be", "Be", "Pt", "Pt", "Pt", "Pt", "Pt", "Pt", "Pt", "Pt", "Pt", "Be", "Be", "Pt", "Be", "Be", "Pt", "Pt", "Be", "Pt", "Pt", "Pt", "Be", "Pt", "Pt", "Pt", "Te", "Pt", "Te", "Pt", "Te", "Te", "Te", "Te", "Te", "Te", "Be", "Te", "Be", "Be", "Be", "Be", "Be", "Te", "Te", "Te", "Te", "Te", "Te", "Be", "Be", "Be", "Te", "Te", "Te", "Be", "Be", "Be", "Te", "Te", "Te", "Be", "Be", "Be", "Te", "Te", "Te", "Be", "Be", "Be", "Te", "Te", "Te", "Be", "Be", "Be", "Te", "Te", "Te", "Be", "Be", "Be", "Te", "Te", "Te", "Be", "Be", "Be", "Te", "Te", "Te", "Be", "Be", "Be", "Be", "Be", "Be", "Te", "Te", "Te", "Te", "Te", "Te", "Pt", "Pt", "Pt", "Pt", "Pt", "Pt", "Pt", "Pt", "Pt", "Be", "Be", "Be", "Be", "Pt", "Pt", "Pt", "Pt", "Pt", "Pt", "Pt", "Pt", "Pt", "Pt", "Be", "Pt", "Pt", "Pt", "Pt", "Pt", "Pt", "Pt", "Pt", "Pt", "Pt", "Pt", "Pt", "Pt", "Pt", "Pt", "Pt", "Pt", "Pt", "Pt", "Pt"], "cartesian_positions_angstrom": [[-5.013, 4.31, -18.781], [-9.938, 1.237, -19.214], [-2.814, 5.568, -18.308], [-0.509, 4.054, -18.296], [-3.082, 2.856, -18.281], [-9.798, 4.155, -18.72], [-7.56, 2.507, -18.504], [-7.335, 5.233, -18.484], [-12.206, 1.321, -18.2], [-5.191, 1.13, -18.316], [-5.528, 3.364, -16.739], [-11.079, 5.292, -17.098], [-3.476, 1.281, -16.634], [-9.228, 0.952, -17.02], [-3.31, 4.297, -16.342], [-8.705, 4.452, -16.704], [-1.461, 2.712, -16.089], [-1.228, -0.027, -16.09], [-6.86, 6.712, -16.668], [-10.737, 3.062, -16.211], [-7.85, 2.869, -15.482], [-5.1, 5.71, -15.567], [-0.29, 4.003, -14.736], [-3.908, 2.449, -14.744], [-10.607, 5.5, -14.884], [-7.918, 0.156, -14.431], [-1.735, 1.408, -13.774], [-2.475, 4.58, -13.926], [-9.8, 2.092, -13.933], [-6.1, 3.792, -13.657], [-5.762, 1.222, -13.291], [0.251, 4.571, -12.499], [-8.173, 4.438, -12.144], [-4.09, 4.207, -11.94], [-2.009, 1.488, -10.115], [-9.984, 1.518, -10.104], [0.016, 0.255, -9.806], [-6.002, 1.496, -9.954], [-7.983, 5.785, -9.966], [-4.016, 0.13, -9.914], [-9.992, 2.811, -8.044], [-2.009, 2.805, -8.058], [-6.008, 2.871, -7.975], [-12.006, 4.24, -8.036], [-8.015, 4.266, -8.014], [-3.987, 4.256, -7.992], [-2.001, 1.415, -6.004], [-10.006, 1.415, -6.004], [-6.004, 1.415, -6.004], [0.0, 0.0, -6.004], [-8.005, 0.0, -6.004], [-4.002, 0.0, -6.004], [0.0, 4.245, -4.002], [-8.005, 4.245, -4.002], [-4.002, 4.245, -4.002], [-10.006, 2.83, -4.002], [-6.004, 2.83, -4.002], [-2.001, 2.83, -4.002], [-10.006, 1.415, -2.001], [-6.004, 1.415, -2.001], [-2.001, 1.415, -2.001], [-8.005, 0.0, -2.001], [-4.002, 0.0, -2.001], [0.0, 0.0, -2.001], [-8.005, 4.245, 0.0], [-4.002, 4.245, 0.0], [0.0, 4.245, 0.0], [-6.004, 2.83, 0.0], [-2.001, 2.83, 0.0], [-10.006, 2.83, 0.0], [-6.004, 1.415, 2.001], [-2.001, 1.415, 2.001], [-10.006, 1.415, 2.001], [-4.002, 0.0, 2.001], [0.0, 0.0, 2.001], [-8.005, 0.0, 2.001], [-4.002, 4.245, 4.002], [0.0, 4.245, 4.002], [-8.005, 4.245, 4.002], [-2.001, 2.83, 4.002], [-10.006, 2.83, 4.002], [-6.004, 2.83, 4.002], [-2.001, 1.415, 6.004], [-10.006, 1.415, 6.004], [-6.004, 1.415, 6.004], [0.0, 0.0, 6.004], [-8.005, 0.0, 6.004], [-4.002, 0.0, 6.004], [-8.003, 4.233, 7.994], [-4.016, 4.207, 7.974], [-12.004, 4.248, 8.002], [-10.001, 2.811, 8.013], [-2.012, 2.834, 8.04], [-6.014, 2.815, 8.025], [-8.05, 0.144, 9.818], [-11.929, 0.232, 9.798], [-3.966, 5.681, 9.852], [-5.982, 1.384, 10.052], [-2.03, 1.424, 10.089], [-9.952, 1.577, 10.095], [-3.893, 4.308, 12.064], [-11.773, 4.675, 11.924], [-7.696, 4.341, 12.15], [-3.055, 1.902, 12.644], [-5.812, 2.37, 12.547], [-0.962, 3.145, 13.612], [-5.76, 5.248, 13.655], [-3.092, 5.288, 14.323], [-0.338, 0.617, 13.89], [-10.581, 4.233, 14.196], [-8.321, 2.804, 14.09], [-8.417, 5.752, 14.214], [-2.211, 1.643, 14.956], [-10.408, 1.743, 14.396], [-1.191, 4.43, 15.416], [-6.443, 1.526, 14.631], [-4.377, 2.534, 14.891], [-11.71, 2.688, 16.17], [-2.365, 2.972, 16.842], [-6.706, 2.99, 16.403], [-2.271, 0.218, 16.863], [-6.786, 5.85, 16.436], [-4.535, 4.535, 16.632], [-9.176, 1.522, 16.39], [-11.533, 5.615, 16.428], [-9.159, 4.294, 16.473], [-4.598, 1.404, 16.949], [-5.412, 2.948, 18.805], [-5.427, 0.145, 18.848], [-7.72, 4.341, 18.777], [-7.746, 1.536, 18.784], [-10.058, 5.735, 18.72], [-0.46, 4.22, 18.577], [-10.095, 2.897, 18.659], [-0.445, 1.442, 18.51], [-3.11, 4.386, 19.158], [-3.103, 1.545, 19.155], [-6.36, 4.386, 21.224], [-6.363, 1.524, 21.122], [-8.694, 5.733, 21.104], [-8.675, 2.913, 21.112], [-10.973, 1.447, 21.011], [-1.322, 5.692, 20.852], [-10.983, 4.297, 20.974], [-1.298, 2.901, 20.832], [-3.977, 0.122, 21.345], [-4.006, 2.959, 21.326]]}, "structure_relaxed_in_r2scan": {"lattice_angstrom": [[0.0, 5.66, 0.0], [-12.007, 0.0, 0.0], [-4.334, -2.593, 41.685]], "species": ["Be", "Be", "Pt", "Pt", "Pt", "Pt", "Pt", "Pt", "Pt", "Pt", "Pt", "Be", "Be", "Pt", "Be", "Be", "Pt", "Pt", "Be", "Pt", "Pt", "Pt", "Be", "Pt", "Pt", "Pt", "Te", "Pt", "Te", "Pt", "Te", "Te", "Te", "Te", "Te", "Te", "Be", "Te", "Be", "Be", "Be", "Be", "Be", "Te", "Te", "Te", "Te", "Te", "Te", "Be", "Be", "Be", "Te", "Te", "Te", "Be", "Be", "Be", "Te", "Te", "Te", "Be", "Be", "Be", "Te", "Te", "Te", "Be", "Be", "Be", "Te", "Te", "Te", "Be", "Be", "Be", "Te", "Te", "Te", "Be", "Be", "Be", "Te", "Te", "Te", "Be", "Be", "Be", "Te", "Te", "Te", "Be", "Be", "Be", "Be", "Be", "Be", "Te", "Te", "Te", "Te", "Te", "Te", "Pt", "Pt", "Pt", "Pt", "Pt", "Pt", "Pt", "Pt", "Pt", "Be", "Be", "Be", "Be", "Pt", "Pt", "Pt", "Pt", "Pt", "Pt", "Pt", "Pt", "Pt", "Pt", "Be", "Pt", "Pt", "Pt", "Pt", "Pt", "Pt", "Pt", "Pt", "Pt", "Pt", "Pt", "Pt", "Pt", "Pt", "Pt", "Pt", "Pt", "Pt", "Pt", "Pt"], "cartesian_positions_angstrom": [[-5.037, 4.284, -18.832], [-9.93, 1.272, -19.221], [-2.82, 5.56, -18.298], [-0.505, 4.044, -18.266], [-3.14, 2.862, -18.236], [-9.781, 4.144, -18.75], [-7.592, 2.464, -18.508], [-7.295, 5.195, -18.434], [-12.161, 1.326, -18.167], [-5.184, 1.118, -18.31], [-5.552, 3.375, -16.752], [-11.054, 5.27, -17.104], [-3.451, 1.241, -16.604], [-9.216, 0.935, -16.996], [-3.27, 4.331, -16.303], [-8.739, 4.417, -16.745], [-1.444, 2.702, -16.105], [-1.214, -0.042, -16.076], [-6.854, 6.765, -16.662], [-10.728, 3.054, -16.194], [-7.864, 2.9, -15.455], [-5.131, 5.713, -15.551], [-0.296, 4.008, -14.729], [-3.896, 2.5, -14.781], [-10.574, 5.479, -14.851], [-7.889, 0.208, -14.335], [-1.692, 1.425, -13.785], [-2.463, 4.589, -13.856], [-9.808, 2.075, -13.881], [-6.118, 3.789, -13.659], [-5.684, 1.239, -13.251], [0.13, 4.606, -12.443], [-8.152, 4.398, -12.086], [-4.118, 4.162, -11.897], [-2.026, 1.474, -10.099], [-9.987, 1.507, -10.08], [0.016, 0.205, -9.89], [-6.022, 1.476, -9.915], [-7.994, 5.774, -9.95], [-4.027, 0.122, -9.895], [-9.999, 2.817, -8.033], [-2.003, 2.815, -8.046], [-6.017, 2.881, -7.961], [-12.007, 4.243, -8.054], [-8.019, 4.259, -8.015], [-3.996, 4.246, -7.994], [-2.001, 1.415, -6.004], [-10.006, 1.415, -6.004], [-6.004, 1.415, -6.004], [0.0, 0.0, -6.004], [-8.005, 0.0, -6.004], [-4.002, 0.0, -6.004], [0.0, 4.245, -4.002], [-8.005, 4.245, -4.002], [-4.002, 4.245, -4.002], [-10.006, 2.83, -4.002], [-6.004, 2.83, -4.002], [-2.001, 2.83, -4.002], [-10.006, 1.415, -2.001], [-6.004, 1.415, -2.001], [-2.001, 1.415, -2.001], [-8.005, 0.0, -2.001], [-4.002, 0.0, -2.001], [0.0, 0.0, -2.001], [-8.005, 4.245, 0.0], [-4.002, 4.245, 0.0], [0.0, 4.245, 0.0], [-6.004, 2.83, 0.0], [-2.001, 2.83, 0.0], [-10.006, 2.83, 0.0], [-6.004, 1.415, 2.001], [-2.001, 1.415, 2.001], [-10.006, 1.415, 2.001], [-4.002, 0.0, 2.001], [0.0, 0.0, 2.001], [-8.005, 0.0, 2.001], [-4.002, 4.245, 4.002], [0.0, 4.245, 4.002], [-8.005, 4.245, 4.002], [-2.001, 2.83, 4.002], [-10.006, 2.83, 4.002], [-6.004, 2.83, 4.002], [-2.001, 1.415, 6.004], [-10.006, 1.415, 6.004], [-6.004, 1.415, 6.004], [0.0, 0.0, 6.004], [-8.005, 0.0, 6.004], [-4.002, 0.0, 6.004], [-8.012, 4.236, 8.005], [-4.023, 4.215, 7.974], [-12.013, 4.246, 8.011], [-10.005, 2.808, 8.013], [-2.02, 2.834, 8.032], [-6.022, 2.818, 8.017], [-8.07, 0.137, 9.837], [-11.956, 0.236, 9.786], [-3.998, 5.689, 9.862], [-6.013, 1.391, 10.042], [-2.05, 1.435, 10.1], [-9.975, 1.566, 10.094], [-3.97, 4.282, 12.023], [-11.826, 4.733, 11.984], [-7.743, 4.371, 12.192], [-3.099, 1.865, 12.665], [-5.839, 2.368, 12.546], [-0.998, 3.171, 13.624], [-5.762, 5.324, 13.608], [-3.087, 5.205, 14.272], [-0.363, 0.663, 13.939], [-10.604, 4.244, 14.203], [-8.298, 2.849, 14.171], [-8.43, 5.758, 14.275], [-2.319, 1.626, 14.921], [-10.342, 1.692, 14.41], [-1.164, 4.413, 15.444], [-6.48, 1.534, 14.701], [-4.434, 2.565, 14.871], [-11.734, 2.651, 16.124], [-2.413, 2.954, 16.815], [-6.702, 2.974, 16.478], [-2.287, 0.225, 16.801], [-6.819, 5.837, 16.505], [-4.553, 4.567, 16.647], [-9.189, 1.528, 16.44], [-11.53, 5.6, 16.422], [-9.165, 4.289, 16.5], [-4.664, 1.437, 16.983], [-5.405, 2.954, 18.858], [-5.416, 0.143, 18.883], [-7.69, 4.345, 18.797], [-7.742, 1.541, 18.8], [-10.036, 5.716, 18.706], [-0.446, 4.192, 18.474], [-10.09, 2.906, 18.651], [-0.418, 1.421, 18.455], [-3.1, 4.374, 19.103], [-3.11, 1.537, 19.095], [-6.28, 4.4, 21.235], [-6.277, 1.526, 21.12], [-8.632, 5.753, 21.075], [-8.598, 2.927, 21.056], [-10.905, 1.447, 20.925], [-1.233, 5.667, 20.747], [-10.925, 4.279, 20.924], [-1.219, 2.885, 20.712], [-3.887, 0.121, 21.281], [-3.906, 2.947, 21.307]]}}], "notes_on_the_results": {"notes": ["in all of its cells the two crystals have mixed, so the interface isn't abrupt: the barrier there is that of the mixed layer found, and not of the contact's own crystal and face, and the interface energy includes the heat of that reaction, as far as this thin cell and short search let it go", "the search could add or remove atoms at the chemical potentials given, as if from a reservoir, and the interface energy includes what that gained; had the two crystals been their only source, with pure elements left over, the same cells would give −0.33 J/m², or less if those elements reacted in turn"]}, "run_times": ["structure search with the learned potential PET-MAD, 5 runs (96 to 198 atoms): 301 to 760 s each on 16 vCPUs (AMD EPYC, Intel Xeon).", "r²SCAN relaxation in our DFT code, 4 runs (96 to 198 atoms): 111 to 456 s each on 16 vCPUs (AMD EPYC, Intel Xeon).", "r²SCAN single point in our DFT code (101 atoms): 887 s on 16 vCPUs (AMD EPYC).", "r²SCAN single point in our DFT code, 2 runs (96 to 147 atoms): 126 to 373 s each on 16 vCPUs (AMD EPYC, Intel Xeon).", "r²SCAN single point in our DFT code (198 atoms): 290 s on 60 vCPUs (AMD EPYC)."]}